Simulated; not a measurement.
{"formula": "LaYAu3", "space_group": "Cmcm", "property": "relaxed structure and formation energy", "method": {"name": "r²SCAN", "program": "our DFT code", "known_error": "On alloys and other crystals with few anions or none in our tests, it missed measured formation enthalpies by 0.05 eV per atom and volumes by 1.5% on average. Its competing phases and elements may have used any of our builds. Put on one zero, their energies agreed within 0.13 meV per atom in nine of ten, but about one magnetic run in fifty ended in another state."}, "notes": ["A learned potential took the relaxation's first steps, and DFT finished it. No distortion of lower symmetry was looked for, except any that an order of spins or orbitals brings, so the crystal may be unstable against one.", "The values with spin–orbit coupling rest on a further run, with no atom moved. All the others leave it out. In our tests on six compounds, our DFT code and VASP differed by 0.01 eV per atom on average in the coupling's effect on the formation energy.", "The hull is built from a list of measured and predicted phases of these elements, in the same method. Most of those were relaxed by a learned potential and then loosely by DFT, which in a few left the potential's cell as it was.", "In our tests the cohesive energies of 22 transition metals missed by 0.4 eV per atom on average, and a compound carries its elements' errors in proportion.", "The states at the Fermi level are averaged over about 0.1 eV.", "A label such as Au1 counts that element's sites, in the structure's order.", "The formation energy is relative to double hcp La, hcp Y (ferromagnetic in r²SCAN, unlike the real metal; the moments lower that metal by about 40 meV per Y atom) and fcc Au.", "Our list of phases has no other structure of this formula, so none was compared."], "values": {"formation_energy_eV_per_atom": -0.917, "energy_above_hull_meV_per_atom": 1, "cohesive_energy_eV_per_atom": 4.58, "band_gap_eV": 0.0, "states_at_fermi_level_per_eV_per_atom": 0.79, "unenhanced_sommerfeld_coefficient_mJ_per_K2_per_mol_of_atoms": 1.86, "density_g_per_cm3": 11.17, "volume_Å3_per_atom": 24.33, "magnetic_order": "none", "formation_energy_with_spin_orbit_eV_per_atom": -0.944, "band_gap_with_spin_orbit_eV": 0.0, "states_at_fermi_level_with_spin_orbit_per_eV_per_atom": 0.75, "dimensions_of_bonding": 3, "is_polar": false, "nearest_neighbours_Å": {"Au–Au": 2.75, "Y–Au": 2.99, "La–Au": 3.22}, "neighbours": {"La": "12 Au at 3.22 to 3.76 Å and 2 La at 3.79 Å", "Y": "7 Au (4 at 2.99, 2 at 3.01 and 1 at 3.03 Å)", "Au1": "3 Au (1 at 2.76 and 2 at 2.88 Å), 2 Y at 3.01 Å and 4 La at 3.28 Å", "Au2": "3 Au (2 at 2.75 and 1 at 2.76 Å) and 6 La (4 at 3.22 and 2 at 3.45 Å)", "Au3": "2 Au at 2.88 Å, 5 Y (4 at 2.99 and 1 at 3.03 Å) and 2 La at 3.76 Å"}, "shortest_distances_of_other_pairs_Å": {"Y–Y": 3.79}, "lowest_mixture_of_other_formulas": [{"formula": "La3Au4", "space_group": "R-3", "share_of_atoms": 0.467, "formation_energy_eV_per_atom": -0.904, "structure_is_by_analogy": true}, {"formula": "Y7Au10", "space_group": "Cmce", "share_of_atoms": 0.283, "formation_energy_eV_per_atom": -0.939, "structure_is_by_analogy": true}, {"formula": "YAu2", "space_group": "I4/mmm", "share_of_atoms": 0.25, "formation_energy_eV_per_atom": -0.919, "structure_is_from": "the Materials Project"}], "energy_above_that_mixture_meV_per_atom": 1}, "structure": {"cell": {"a": 3.788, "b": 28.526, "c": 4.504}, "sites": [["La", "4c", 0, 0.0735, 0.25], ["Y", "4c", 0, 0.7936, 0.25], ["Au", "4c", 0, 0.3758, 0.25], ["Au", "4c", 0, 0.4725, 0.25], ["Au", "4c", 0, 0.6872, 0.25]], "relaxed_in": "r²SCAN", "before_relaxation": {"source": "a calculated one from the Alexandria database", "space_group": "Cmcm", "cell": {"a": 3.74, "b": 28.504, "c": 4.622}, "sites": [["La", "4c", 0, 0.0737, 0.25], ["Y", "4c", 0, 0.793, 0.25], ["Au", "4c", 0, 0.376, 0.25], ["Au", "4c", 0, 0.4733, 0.25], ["Au", "4c", 0, 0.6864, 0.25]]}}, "notes_on_the_results": {"notes": ["The relaxed crystal is itself among the listed phases, one from Alexandria.", "No lower state came from starting with parallel or opposed spins."]}, "run_times": {"relaxation_and_ground_state": ["The learned potential PET-MAD, first guess at the structure, which DFT may not use (10 atoms): 17 s on 4 vCPUs (AMD EPYC).", "Our DFT code, r²SCAN single point, 9 runs (10 atoms): from 13 s (140 k-points, light settings) to 36 s (140 k-points, spin-polarised, light settings) on 4 vCPUs (AMD EPYC), summing to 3.1 min.", "Our DFT code, r²SCAN single point, 5 runs: from 11 s (10 atoms, 495 k-points) to 33 s (20 atoms, 100 k-points, spin-polarised, light settings) on 16 vCPUs (AMD EPYC), summing to 1.9 min.", "Our DFT code, r²SCAN relaxation, 2 runs (10 atoms): 14 s (160 k-points, 7 steps) and 25 s (495 k-points, 6 steps) on 16 vCPUs (AMD EPYC).", "Our DFT code, r²SCAN single point with band energies (10 atoms, 336 k-points, bands at 179 k-points): 13 s on 16 vCPUs (AMD EPYC).", "Our DFT code, r²SCAN single point with density of states (10 atoms, 100 k-points, 800-point k-mesh for the density of states): 11 s on 16 vCPUs (AMD EPYC).", "Our DFT code, r²SCAN+SOC single point with density of states (10 atoms, 100 k-points, 800-point k-mesh for the density of states): 42 s on 16 vCPUs (AMD EPYC).", "Together these used 73 vCPU-minutes."]}}